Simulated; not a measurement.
{"formula": "NbNiGa", "space_group": "F-43m", "property": "phonon spectrum", "method": {"name": "harmonic phonons by finite displacements in r²SCAN", "program": "The DFT code for the forces and phonopy 4.13 for the interpolation, with our own scripts for the force constants and sums", "known_error": "In our tests of r²SCAN on insulators without moments, the highest optical frequency at Γ, without any longitudinal shift, was typically 1.3% from the measured one (91 crystals) and the entropy at 298 K 1.2% (62), with nine in ten within about 6 and 4%, but one soft polar mode was 30% too low."}, "notes": ["The force constants are from frozen waves at 6 distinct wavevectors, on a superlattice that is at least 11 Å across.", "The LO–TO splitting is from Born charges and ε∞ found by perturbation theory with r²SCAN.", "The optical frequencies at Γ are without the shift of the longitudinal modes.", "The sums over the modes are given whether or not the crystal survives to each temperature, and leave out anharmonicity and thermal expansion.", "An instability between the calculated wavevectors could be missed, as could a weak one to a uniform strain.", "The Debye temperature is that of a Debye spectrum with the same mean frequency, and can lie far from the usual one, which rests on the sound waves.", "The dispersion's lines are in the reciprocal axes of the conventional cell, and run from Γ up to the wave that doubles the primitive cell. A point with * is interpolated, which is least sure for the lowest branches, and can make a real mode imaginary. At ζ = 0 the longitudinal modes have their shift for that direction.", "The remaining notes are on the crystal's structure and ground state.", "In an intermetallic compound, boride, carbide or silicide of a transition metal, the gap in r²SCAN can be too wide as well as too narrow."], "values": {"has_imaginary_modes": false, "highest_frequency_cm-1": 304, "optical_frequencies_at_gamma_cm-1": [223, 223, 223, 272, 272, 272], "highest_longitudinal_frequency_at_gamma_cm-1": 304, "frequencies_at_zone_boundary_cm-1": {"X": [133, 148, 148, 188, 188, 258, 266, 266, 272], "L": [136, 136, 190, 194, 194, 231, 267, 267, 270]}, "dispersion_cm-1": {"(ζ, 0, 0)": {"ζ = 0": [0, 0, 0, 223, 223, 223, 272, 272, 304], "ζ = 1/4*": [50, 50, 85, 214, 221, 221, 270, 270, 304], "ζ = 1/2": [95, 95, 159, 190, 214, 214, 268, 268, 302], "ζ = 3/4*": [130, 130, 151, 200, 200, 223, 266, 266, 291], "ζ = 1": [133, 148, 148, 188, 188, 258, 266, 266, 272]}, "(ζ, ζ, 0)": {"ζ = 0": [0, 0, 0, 223, 223, 223, 272, 272, 304], "ζ = 1/4*": [65, 71, 122, 210, 216, 223, 268, 271, 300], "ζ = 1/2": [123, 129, 180, 193, 210, 221, 260, 268, 286], "ζ = 3/4*": [135, 158, 163, 174, 203, 247, 262, 266, 273], "ζ = 1": [133, 148, 148, 188, 188, 258, 266, 266, 272]}, "(ζ, ζ, ζ)": {"ζ = 0": [0, 0, 0, 223, 223, 223, 272, 272, 304], "ζ = 1/8*": [41, 41, 78, 220, 221, 221, 271, 271, 302], "ζ = 1/4*": [82, 82, 146, 212, 214, 214, 270, 270, 295], "ζ = 3/8*": [118, 118, 189, 203, 203, 212, 268, 268, 282], "ζ = 1/2": [136, 136, 190, 194, 194, 231, 267, 267, 270]}}, "density_of_states": {"bin_width_cm-1": 20, "percent_of_modes": [0, 0, 1, 1, 2, 4, 10, 8, 7, 12, 14, 6, 4, 25, 6, 1]}, "mean_frequency_cm-1": 206, "mean_frequency_by_element_cm-1": {"Nb": 194, "Ni": 234, "Ga": 189}, "debye_temperature_of_the_mean_frequency_K": 395, "widest_gap_cm-1": 0, "zero_point_energy_meV_per_atom": 38.3, "vibrational_free_energy_meV_per_atom": {"50 K": 38, "100 K": 36, "200 K": 23, "298 K": -1, "600 K": -116, "1000 K": -326}, "vibrational_entropy_J_per_K_mol_atoms": {"50 K": 1.3, "100 K": 6.8, "200 K": 18.7, "298 K": 27.4, "600 K": 44.1, "1000 K": 56.6}, "isochoric_heat_capacity_J_per_K_mol_atoms": {"50 K": 3.7, "100 K": 12.8, "200 K": 20.7, "298 K": 22.9, "600 K": 24.4, "1000 K": 24.7}, "isochoric_specific_heat_at_298_K_J_per_g_K": 0.31, "mean_on_site_force_constant_N_per_m": {"Nb": 225, "Ni": 201, "Ga": 158}, "rms_displacement_along_one_axis_at_298_K_Å": {"Nb": 0.058, "Ni": 0.061, "Ga": 0.066}, "rms_displacement_along_one_axis_at_0_K_Å": {"Nb": 0.032, "Ni": 0.037, "Ga": 0.038}}, "structure": {"cell": {"a": 5.71}, "sites": [["Nb", "4a", 0, 0, 0], ["Ni", "4c", 0.25, 0.25, 0.25], ["Ga", "4b", 0.5, 0.5, 0.5]], "relaxed_in": "r²SCAN", "starting_structure": "a calculated one from the Alexandria database"}, "ground_state": {"method": "r²SCAN", "program": "dft", "energy_above_hull_meV_per_atom": 0, "magnetic_order": "none"}, "notes_on_the_results": {"notes": ["The zone's boundary is listed only where a wave doubles the cell. The softest mode there has 54% of its kinetic energy on Ga and 46% on Nb, and moves the atoms mostly along the wavevector. Ga moves furthest.", "The spectrum has no gap wider than 6 cm⁻¹."]}, "run_times": {"this_property": ["r²SCAN single point, 3 runs (3 atoms, 12×12×12 k-mesh): 8 to 47 s each on 4 vCPUs (AMD EPYC), summing to 86 s.", "r²SCAN single point, 12 runs: from 16 s (6 atoms, 864 k-points) to 38 s (12 atoms, 432 k-points) on 16 vCPUs (AMD EPYC), summing to 5.3 min.", "r²SCAN DFPT permittivity and Born charges with their ground state (3 atoms, 9×9×9 k-mesh, 14×14×14 k-mesh for the density and further k-points of its own for the field's response): 50 s on 4 vCPUs (AMD EPYC).", "phonopy, phonon spectrum and thermal properties from given force constants (3 atoms): 2 s on 4 vCPUs (AMD EPYC).", "phonopy, phonon density of states from given force constants (3 atoms): 2 s on 4 vCPUs (AMD EPYC).", "phonopy, phonon dispersion from given force constants (3 atoms): 2 s on 4 vCPUs (AMD EPYC).", "Together these used 95 vCPU-minutes."]}}